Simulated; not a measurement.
{"material": "amorphous SiO₂/largely crystalline HfO₂ with an oxide layer of 50% Dy and 50% In, at 3.6×10¹⁴ cations/cm²", "family": "thinner and thicker dipole layers between amorphous silica and largely crystalline hafnia", "design": {"dopant": "Dy", "codopant": "In", "share": 50, "cations": 4}, "added_cations_1e14_per_cm2": {"Dy": 1.81, "In": 1.81}, "method": "Learned potentials made this structure. NEP89 quenched the two films, and PET-MAD relaxed them, and then, with every mass set to 25 u, melted the middle of the stack at 5000 K, held it at 3200 K for 4.5 ps, cooled it to 1400 K in 9 ps and then to 100 K, and relaxed it. r²SCAN in our DFT code at 500 eV (PAW, Γ point, dipole correction) then relaxed it for up to 12 steps, towards 0.12 eV/Å. Atoms tagged 0 stayed where the potentials put them, and those tagged 2 moved as one body. The undoped stacks' and crystalline oxides' values were calculated beforehand in our DFT code, with the same PAW files. A threshold shift is the vacuum step of a blank, which is the same stack with a layer of HfO₂, less this stack's. The learned potential is poor for open 4f shells, so it melted Y in place of Dy, and only the DFT relaxation tells the two apart. There Dy is trivalent, with its 4f electrons held in the core, so their levels are left out of the gap. The blank's layer has as many cations as this one. What HSE06 adds to the blank is taken from a blank with eight. No cell was tested for whether bonds still join the silica to the hafnia.", "check_against_measurements": "At this dose the method failed its check. With La, Al and Y, mean shifts from the blank were 0.165 V off, where predicting no shift gives 0.166, though the three came out in the measured order. From the stack with no layer, which wasn't the check's zero, they were 0.05 V off. The measured values were interpolated or scaled from other doses, and the other elements and quantities are unchecked at this one. Measured with Dy alone, in other stacks: about −0.25 V from a 1 nm cap, of which an unknown share reached the interface (Van Elshocht et al., Journal of Vacuum Science and Technology B 27, 209, 2009). No measured shift was compared for In.", "limits": "There is no silicon channel, gate metal or fixed charge, and the layer was put at the interface by hand. The potentials have no explicit long-range electrostatics. PET-MAD's energies favour large dipoles more than r²SCAN's do, so it probably exaggerates differences between layers. The slab's free faces can set its gap. The melt's height is fixed by an assumed volume for each oxide, which the added thickness mostly repeats.", "note": "This is one small glass. Its step scatters from glass to glass by 0.6 to 1.2 V, depending on the layer, so only the mean of many is a prediction. A state's shares are as our DFT code divides it among the atoms, and another division would give other shares.", "caution": "Some of these results are doubtful; see the notes after them.", "zero_of_the_shifts": "The blank only adds HfO₂ to HfO₂, which should shift nothing, yet its vacuum step lies 0.21 ± 0.05 V from that of the stack with no layer, for an unknown cause. So the zero of these shifts is unsure by about that much, and those from the blank were mostly more negative than the measured ones. This layer's mean shift is negative from the blank and positive from the stack with no layer, so the calculation doesn't show which way it moves a threshold.", "threshold_shift_of_all_cells_V": {"mean": -0.118, "standard_error": 0.064, "cells": 128, "mean_from_the_stack_with_no_layer": 0.095}, "r2SCAN": {"vacuum_step_hafnia_less_silica_eV": -0.331, "slab_gap_eV": 3.308, "highest_filled_state_shares": {"Si": 0.0, "O": 0.94, "Hf": 0.04, "Dy": 0.0, "In": 0.02}, "lowest_empty_state_shares": {"Si": 0.05, "O": 0.52, "Hf": 0.1, "Dy": 0.01, "In": 0.32}, "threshold_shift_V": -1.109, "largest_force_left_eV_per_angstrom": 0.08, "dopants": {"Dy": {"effective_coordination_number": 5.2, "oxygen_bond_angstrom": 2.26, "share_of_its_oxygens_on_Si": 0.67, "share_of_its_oxygens_on_Hf": 0.67}, "In": {"effective_coordination_number": 4.77, "oxygen_bond_angstrom": 2.126, "share_of_its_oxygens_on_Si": 0.3, "share_of_its_oxygens_on_Hf": 0.8}}, "Si_O_Si_bridges": 40, "oxygens_on_one_Si": 16, "O_O_bonds": 0}, "structure_from_the_learned_potentials": {"cell_angstrom": [10.5, 10.5, 28.0], "elements": "Si Si Si O O Si O Si O O O O O Si O Si O Si O O O Si O O Si O O O O O Si Si Si O Si Si O Si O O O O Si O Si O O O O O Si Si O O O Si Si O O O Si O O Si O O O O O O O O O O Hf O Hf Hf Hf O O Hf O O O O O O Hf Hf O Hf Hf O O Hf Hf O O Hf Hf Hf O O O Hf O Hf O Hf Hf O O O O O Hf O O Hf O O O O O O O O O O Hf O O O O O Hf O O Hf O O O Hf O Dy Dy O O In O O O In", "tags": "0111111110000101010111011111001000110011111001111100000000010000100101112111222211211221122121221212212121112212111211221111212112112221212222211111111111", "positions_angstrom": [[6.223, 4.49, 6.587], [5.569, 4.723, 9.403], [8.541, 2.398, 10.703], [4.763, 9.348, 12.373], [9.283, 7.624, 14.481], [0.956, 5.55, 11.147], [0.865, 4.969, 9.609], [2.682, 6.118, 15.769], [3.212, 4.646, 16.355], [4.187, 0.811, 5.936], [7.568, 8.087, 6.038], [6.368, 3.982, 8.115], [7.666, 4.291, 5.839], [3.925, 8.333, 11.444], [9.73, 7.758, 7.519], [5.572, 0.089, 11.66], [4.166, 2.169, 8.131], [9.772, 0.033, 12.468], [9.373, 4.705, 7.774], [7.934, 5.116, 14.434], [9.766, 8.418, 18.024], [3.386, 1.317, 14.869], [4.89, 8.663, 6.392], [2.396, 1.698, 13.696], [8.243, 8.836, 14.317], [6.486, 5.893, 10.192], [6.659, 8.411, 14.411], [6.86, 10.083, 10.807], [3.679, 10.112, 8.23], [10.27, 10.38, 7.247], [7.405, 0.044, 9.351], [9.988, 9.17, 8.261], [6.169, 7.696, 6.847], [6.127, 0.39, 8.412], [5.546, 7.043, 9.472], [3.94, 5.137, 11.814], [9.416, 6.224, 5.49], [9.2, 7.764, 5.984], [10.463, 5.1, 12.365], [3.791, 6.775, 11.815], [2.572, 9.09, 11.078], [0.159, 9.72, 11.38], [1.122, 8.729, 10.522], [8.571, 9.499, 8.938], [10.389, 3.931, 8.786], [4.546, 5.913, 8.814], [8.11, 1.486, 9.468], [7.419, 3.175, 11.48], [0.899, 7.163, 10.93], [8.572, 9.545, 12.866], [9.216, 4.729, 6.143], [3.746, 9.859, 6.61], [6.428, 7.874, 8.471], [5.076, 3.48, 5.982], [2.205, 9.547, 6.069], [0.645, 10.102, 5.914], [0.906, 2.618, 6.244], [0.977, 9.071, 8.881], [0.717, 1.18, 5.442], [4.645, 4.152, 10.643], [3.995, 2.358, 6.51], [5.842, 6.102, 6.549], [2.51, 2.918, 6.118], [4.596, 0.791, 8.893], [4.61, 0.845, 10.528], [0.59, 2.769, 7.864], [10.373, 3.712, 5.567], [10.383, 0.743, 13.805], [10.183, 8.895, 5.218], [8.181, 10.19, 15.301], [6.07, 0.962, 12.917], [4.831, 4.917, 13.124], [9.736, 4.665, 20.959], [4.141, 10.323, 15.051], [9.94, 5.721, 14.499], [2.332, 4.736, 11.749], [0.987, 0.53, 21.252], [6.236, 8.439, 22.349], [2.732, 3.192, 22.352], [6.236, 9.912, 20.96], [8.958, 3.011, 17.082], [9.375, 1.723, 15.375], [6.235, 1.94, 20.767], [1.273, 3.154, 18.463], [1.714, 8.804, 15.678], [4.484, 1.896, 22.724], [0.985, 1.9, 22.724], [4.574, 0.793, 19.185], [6.302, 1.745, 18.687], [9.735, 3.194, 22.352], [2.737, 9.915, 20.966], [9.742, 6.592, 18.45], [6.232, 3.191, 22.351], [3.926, 7.032, 15.168], [0.986, 7.148, 22.725], [9.738, 8.443, 22.353], [3.52, 8.854, 16.425], [2.736, 1.943, 20.766], [5.122, 8.429, 17.685], [4.485, 0.529, 21.251], [4.483, 5.777, 21.245], [10.017, 2.073, 18.599], [6.238, 7.189, 20.762], [7.482, 2.144, 14.862], [7.981, 1.896, 22.723], [2.645, 4.925, 18.437], [6.725, 6.375, 16.806], [2.729, 1.481, 18.535], [7.986, 7.146, 22.718], [0.985, 5.782, 21.249], [5.979, 6.962, 18.572], [0.981, 4.343, 22.778], [10.329, 0.914, 16.907], [6.394, 3.555, 17.8], [3.0, 1.833, 16.378], [4.484, 4.337, 22.773], [4.705, 3.215, 16.526], [5.859, 4.418, 15.444], [9.741, 1.945, 20.768], [2.736, 8.441, 22.351], [2.712, 10.062, 17.777], [5.809, 1.188, 16.794], [4.444, 5.809, 19.067], [8.1, 1.042, 19.06], [7.984, 4.338, 22.774], [7.922, 6.026, 19.072], [9.738, 9.915, 20.965], [9.513, 5.681, 16.586], [2.439, 6.742, 17.26], [6.234, 4.662, 20.959], [7.696, 4.582, 16.509], [4.77, 2.216, 14.652], [4.487, 7.144, 22.718], [2.734, 7.192, 20.765], [9.746, 7.194, 20.766], [4.8, 8.277, 10.116], [7.984, 5.777, 21.247], [0.898, 0.656, 19.169], [2.732, 4.665, 20.963], [7.985, 0.527, 21.252], [4.488, 9.586, 22.776], [7.984, 9.587, 22.777], [0.988, 9.591, 22.782], [6.243, 0.481, 14.977], [10.182, 3.425, 14.57], [6.411, 3.388, 13.36], [0.779, 2.837, 12.891], [3.885, 3.225, 18.42], [0.919, 5.736, 19.147], [0.7, 9.571, 17.276], [1.433, 5.876, 14.801], [9.473, 1.49, 11.734], [9.689, 3.337, 10.098], [5.915, 6.46, 14.785]]}, "structure_after_r2SCAN": {"cell_angstrom": [10.5, 10.5, 28.0], "elements": "Si Si Si O O Si O Si O O O O O Si O Si O Si O O O Si O O Si O O O O O Si Si Si O Si Si O Si O O O O Si O Si O O O O O Si Si O O O Si Si O O O Si O O Si O O O O O O O O O O Hf O Hf Hf Hf O O Hf O O O O O O Hf Hf O Hf Hf O O Hf Hf O O Hf Hf Hf O O O Hf O Hf O Hf Hf O O O O O Hf O O Hf O O O O O O O O O O Hf O O O O O Hf O O Hf O O O Hf O Dy Dy O O In O O O In", "tags": "0111111110000101010111011111001000110011111001111100000000010000100101112111222211211221122121221212212121112212111211221111212112112221212222211111111111", "positions_angstrom": [[6.223, 4.49, 6.587], [5.556, 4.712, 9.397], [8.5, 2.376, 10.638], [4.779, 9.282, 12.292], [9.153, 7.424, 14.384], [0.922, 5.502, 11.138], [0.863, 4.966, 9.58], [2.559, 5.882, 15.663], [3.093, 4.409, 16.236], [4.187, 0.811, 5.936], [7.568, 8.087, 6.038], [6.368, 3.982, 8.115], [7.666, 4.291, 5.839], [3.877, 8.291, 11.401], [9.73, 7.758, 7.519], [5.563, 0.036, 11.599], [4.166, 2.169, 8.131], [9.644, -0.082, 12.402], [9.373, 4.705, 7.774], [7.841, 4.861, 14.334], [9.634, 8.158, 17.863], [3.279, 1.1, 14.73], [4.89, 8.663, 6.392], [2.311, 1.497, 13.539], [8.133, 8.648, 14.221], [6.436, 5.905, 10.19], [6.549, 8.226, 14.302], [6.853, 10.059, 10.747], [3.679, 10.112, 8.23], [10.27, 10.38, 7.247], [7.414, 0.049, 9.316], [9.988, 9.17, 8.261], [6.169, 7.696, 6.847], [6.127, 0.39, 8.412], [5.499, 7.035, 9.434], [3.908, 5.098, 11.771], [9.416, 6.224, 5.49], [9.2, 7.764, 5.984], [10.401, 4.995, 12.295], [3.789, 6.734, 11.773], [2.506, 9.059, 11.136], [0.06, 9.671, 11.297], [1.08, 8.683, 10.52], [8.571, 9.499, 8.938], [10.389, 3.931, 8.786], [4.536, 5.882, 8.765], [8.124, 1.49, 9.365], [7.338, 3.164, 11.342], [0.86, 7.118, 10.923], [8.482, 9.38, 12.781], [9.216, 4.729, 6.143], [3.746, 9.859, 6.61], [6.428, 7.874, 8.471], [5.076, 3.48, 5.982], [2.205, 9.547, 6.069], [0.645, 10.102, 5.914], [0.906, 2.618, 6.244], [0.977, 9.071, 8.881], [0.717, 1.18, 5.442], [4.602, 4.116, 10.59], [3.995, 2.358, 6.51], [5.842, 6.102, 6.549], [2.51, 2.918, 6.118], [4.596, 0.791, 8.893], [4.583, 0.832, 10.519], [0.59, 2.769, 7.864], [10.373, 3.712, 5.567], [10.29, 0.598, 13.722], [10.183, 8.895, 5.218], [8.075, 9.999, 15.203], [6.082, 0.893, 12.842], [4.828, 4.851, 13.056], [9.603, 4.378, 20.82], [4.038, 10.11, 14.901], [9.822, 5.515, 14.423], [2.307, 4.711, 11.716], [0.854, 0.243, 21.113], [6.103, 8.151, 22.21], [2.599, 2.904, 22.212], [6.103, 9.625, 20.821], [8.871, 2.795, 16.996], [9.267, 1.556, 15.298], [6.102, 1.652, 20.627], [1.152, 2.882, 18.349], [1.603, 8.578, 15.504], [4.351, 1.608, 22.585], [0.852, 1.613, 22.585], [4.446, 0.522, 19.046], [6.167, 1.493, 18.564], [9.602, 2.906, 22.212], [2.604, 9.628, 20.826], [9.619, 6.348, 18.351], [6.099, 2.903, 22.212], [3.8, 6.796, 15.067], [0.852, 6.861, 22.586], [9.606, 8.155, 22.214], [3.404, 8.622, 16.271], [2.603, 1.655, 20.627], [4.986, 8.178, 17.535], [4.352, 0.241, 21.112], [4.35, 5.489, 21.106], [9.903, 1.802, 18.49], [6.106, 6.901, 20.623], [7.372, 1.976, 14.824], [7.848, 1.608, 22.583], [2.512, 4.658, 18.316], [6.612, 6.165, 16.673], [2.606, 1.21, 18.403], [7.853, 6.858, 22.579], [0.852, 5.494, 21.109], [5.842, 6.722, 18.44], [0.848, 4.055, 22.639], [10.214, 0.665, 16.783], [6.282, 3.303, 17.683], [2.877, 1.595, 16.238], [4.351, 4.049, 22.633], [4.587, 2.988, 16.412], [5.744, 4.202, 15.352], [9.608, 1.657, 20.629], [2.603, 8.153, 22.212], [2.58, 9.805, 17.627], [5.673, 0.947, 16.673], [4.326, 5.546, 18.916], [7.954, 0.772, 18.926], [7.851, 4.05, 22.635], [7.793, 5.731, 18.916], [9.605, 9.628, 20.825], [9.403, 5.443, 16.48], [2.285, 6.504, 17.143], [6.102, 4.375, 20.82], [7.574, 4.357, 16.428], [4.656, 2.015, 14.53], [4.354, 6.856, 22.579], [2.601, 6.904, 20.625], [9.613, 6.907, 20.626], [4.665, 8.251, 10.013], [7.851, 5.49, 21.108], [0.766, 0.372, 19.031], [2.599, 4.377, 20.824], [7.852, 0.239, 21.112], [4.354, 9.298, 22.637], [7.851, 9.3, 22.638], [0.855, 9.303, 22.642], [6.14, 0.28, 14.882], [10.093, 3.239, 14.466], [6.349, 3.228, 13.293], [0.695, 2.666, 12.801], [3.762, 2.961, 18.294], [0.786, 5.464, 19.014], [0.572, 9.311, 17.112], [1.325, 5.629, 14.683], [9.306, 1.396, 11.706], [9.726, 3.272, 10.099], [5.802, 6.255, 14.67]]}, "notes_on_the_results": {"known_limit": "Where our DFT code holds a lanthanide's 4f shell in the core, it uses pslibrary's PAW files with an added f projector. That projector was set by agreement with VASP, so a repeat in VASP isn't wholly independent. "}, "run_times": ["melt and quench of 2 cells with the learned potential PET-MAD, 64 runs (154 atoms): 1,740 to 5,097 s each on 4 vCPUs (AMD EPYC, Intel Xeon).", "r²SCAN relaxation in our DFT code, 128 runs (154 atoms): 79 to 1,364 s each on 16 vCPUs (AMD EPYC, Intel Xeon).", "HSE06 single point in our DFT code, 4 runs (154 atoms): 399 to 471 s each on 16 vCPUs (AMD EPYC)."]}